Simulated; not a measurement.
{"formula": "La4Ge3", "space_group": "I-43d", "property": "phonon spectrum", "method": {"name": "harmonic phonons by finite displacements in r²SCAN", "program": "The DFT code for the forces and phonopy 4.13 for the interpolation, with our own scripts for the force constants and sums", "known_error": "In our tests on crystals that r²SCAN makes metals without moments, the entropy at 298 K was typically 2% from the measured one and at worst 13% too low (13 crystals), the highest optical frequency at Γ, without any longitudinal shift, typically 4% and at worst 14% (14), and the zone's boundary wasn't tested."}, "notes": ["The force constants are from frozen waves at 3 distinct wavevectors, on a superlattice that is at least 16 Å across.", "The electrons are smeared by 0.15 eV, which weakens any anomaly that comes from the Fermi surface.", "The sums over the modes are given whether or not the crystal survives to each temperature, and leave out anharmonicity, thermal expansion and the electrons' part.", "The k-points can move a metal's low modes far: in our tests a denser mesh raised one by half in one metal, and made a large imaginary one real in another.", "An instability that the Fermi surface causes between the calculated wavevectors could be missed, as could a weak one to a uniform strain.", "The Debye temperature is that of a Debye spectrum with the same mean frequency, and can lie far from the usual one, which rests on the sound waves.", "The dispersion's lines are in the reciprocal axes of the conventional cell, and run from Γ up to the wave that doubles the primitive cell. A point with * is interpolated, which is least sure for the lowest branches, and can make a real mode imaginary."], "caution": "Some of these results are doubtful; see the notes after them.", "structure": {"cell": {"a": 9.397}, "sites": [["La", "16c", 0.0656, 0.0656, 0.0656], ["Ge", "12a", 0.375, 0, 0.25]], "relaxed_in": "r²SCAN", "starting_structure": "a calculated one from the Open Quantum Materials Database"}, "values": {"has_imaginary_modes": false, "highest_frequency_cm-1": 174, "optical_frequencies_at_gamma_cm-1": [56, 56, 56, 58, 58, 58, 81, 81, 81, 85, 85, 87, 90, 90, 90, 100, 107, 107, 107, 109, 109, 117, 126, 126, 126, 127, 127, 140, 140, 140, 147, 147, 147, 159, 159, 159, 159, 159, 159], "frequencies_at_zone_boundary_cm-1": {"N": [41, 41, 56, 56, 67, 67, 70, 70, 76, 76, 79, 79, 81, 81, 86, 86, 93, 93, 98, 98, 100, 100, 105, 105, 110, 110, 114, 114, 128, 128, 146, 146, 149, 149, 150, 150, 153, 153, 167, 167, 173, 173], "H": [54, 54, 54, 54, 58, 58, 58, 58, 58, 58, 69, 69, 92, 92, 92, 92, 92, 92, 106, 106, 106, 106, 106, 106, 120, 120, 120, 120, 120, 120, 145, 145, 145, 145, 153, 153, 160, 160, 160, 160, 160, 160]}, "dispersion_cm-1": {"(ζ, 0, 0)": {"ζ = 0": [0, 0, 0, 56, 56, 56, 58, 58, 58, 81, 81, 81, 85, 85, 87, 90, 90, 90, 100, 107, 107, 107, 109, 109, 117, 126, 126, 126, 127, 127, 140, 140, 140, 147, 147, 147, 159, 159, 159, 159, 159, 159], "ζ = 1/2*": [35, 35, 51, 55, 55, 59, 65, 73, 73, 73, 78, 78, 81, 81, 81, 89, 93, 96, 98, 100, 100, 104, 106, 109, 109, 119, 122, 122, 123, 130, 143, 143, 149, 149, 150, 150, 151, 152, 164, 166, 167, 167], "ζ = 1": [54, 54, 54, 54, 58, 58, 58, 58, 58, 58, 69, 69, 92, 92, 92, 92, 92, 92, 106, 106, 106, 106, 106, 106, 120, 120, 120, 120, 120, 120, 145, 145, 145, 145, 153, 153, 160, 160, 160, 160, 160, 160]}, "(ζ, ζ, 0)": {"ζ = 0": [0, 0, 0, 56, 56, 56, 58, 58, 58, 81, 81, 81, 85, 85, 87, 90, 90, 90, 100, 107, 107, 107, 109, 109, 117, 126, 126, 126, 127, 127, 140, 140, 140, 147, 147, 147, 159, 159, 159, 159, 159, 159], "ζ = 1/4*": [25, 30, 44, 51, 58, 60, 62, 66, 68, 77, 80, 81, 83, 83, 85, 89, 90, 96, 99, 102, 103, 104, 108, 110, 110, 115, 118, 121, 129, 129, 142, 144, 147, 148, 148, 149, 153, 153, 162, 163, 167, 170], "ζ = 1/2": [41, 41, 56, 56, 67, 67, 70, 70, 76, 76, 79, 79, 81, 81, 86, 86, 93, 93, 98, 98, 100, 100, 105, 105, 110, 110, 114, 114, 128, 128, 146, 146, 149, 149, 150, 150, 153, 153, 167, 167, 173, 173]}, "(ζ, ζ, ζ)": {"ζ = 0": [0, 0, 0, 56, 56, 56, 58, 58, 58, 81, 81, 81, 85, 85, 87, 90, 90, 90, 100, 107, 107, 107, 109, 109, 117, 126, 126, 126, 127, 127, 140, 140, 140, 147, 147, 147, 159, 159, 159, 159, 159, 159], "ζ = 1/2*": [57, 57, 62, 62, 62, 62, 69, 69, 77, 77, 77, 77, 86, 86, 86, 86, 94, 94, 96, 96, 102, 102, 102, 102, 102, 102, 116, 116, 116, 116, 149, 149, 151, 151, 151, 151, 151, 151, 174, 174, 174, 174], "ζ = 1": [54, 54, 54, 54, 58, 58, 58, 58, 58, 58, 69, 69, 92, 92, 92, 92, 92, 92, 106, 106, 106, 106, 106, 106, 120, 120, 120, 120, 120, 120, 145, 145, 145, 145, 153, 153, 160, 160, 160, 160, 160, 160]}}, "density_of_states": {"bin_width_cm-1": 10, "percent_of_modes": [0, 0, 0, 1, 3, 6, 7, 10, 9, 9, 12, 7, 6, 0, 12, 7, 7, 3]}, "mean_frequency_cm-1": 106, "mean_frequency_by_element_cm-1": {"La": 92, "Ge": 125}, "debye_temperature_of_the_mean_frequency_K": 204, "widest_gap_cm-1": 8, "branch_groups": [{"branches": 30, "range_cm-1": [0, 132], "kinetic_energy_percent": {"La": 73, "Ge": 27}}, {"branches": 12, "range_cm-1": [140, 174], "kinetic_energy_percent": {"Ge": 82, "La": 18}}], "zero_point_energy_meV_per_atom": 19.8, "vibrational_free_energy_meV_per_atom": {"50 K": 19, "100 K": 12, "200 K": -16, "298 K": -56, "600 K": -223, "1000 K": -504}, "vibrational_entropy_J_per_K_mol_atoms": {"50 K": 7.0, "100 K": 18.6, "200 K": 34.1, "298 K": 43.7, "600 K": 60.9, "1000 K": 73.6}, "isochoric_heat_capacity_J_per_K_mol_atoms": {"50 K": 12.6, "100 K": 20.3, "200 K": 23.6, "298 K": 24.3, "600 K": 24.8, "1000 K": 24.9}, "isochoric_specific_heat_at_298_K_J_per_g_K": 0.22, "mean_on_site_force_constant_N_per_m": {"La": 77, "Ge": 73}, "rms_displacement_along_one_axis_at_298_K_Å": {"La": 0.098, "Ge": 0.102}, "rms_displacement_along_one_axis_at_0_K_Å": {"La": 0.039, "Ge": 0.046}}, "ground_state": {"method": "r²SCAN", "program": "dft", "energy_above_hull_meV_per_atom": 0, "magnetic_order": "none"}, "notes_on_the_results": {"notes": ["The zone's boundary is listed only where a wave doubles the cell. The softest mode there has 80% of its kinetic energy on La and 20% on Ge, and moves the atoms mostly across the wavevector. La moves furthest.", "It's calculated as a metal, without LO–TO splitting, so if the real crystal has a gap, the top of each band of modes may be too low.", "The remaining notes are on the crystal's structure and ground state.", "The ground state's bands, in r²SCAN, touch or overlap only slightly, and that functional can close a real gap."]}, "run_times": {"this_property": ["r²SCAN single point (14 atoms, 6×6×6 k-mesh): 35 s on 4 vCPUs (AMD EPYC).", "r²SCAN single point, 17 runs: from 45 s (14 atoms, 6×6×6 k-mesh) to 2.4 min (28 atoms, 108 k-points) on 16 vCPUs (AMD EPYC), summing to 31 min.", "phonopy, phonon spectrum and thermal properties from given force constants (14 atoms): 1 s on 4 vCPUs (AMD EPYC).", "phonopy, phonon density of states from given force constants (14 atoms): 2 s on 4 vCPUs (AMD EPYC).", "phonopy, phonon dispersion from given force constants (14 atoms): 1 s on 4 vCPUs (AMD EPYC).", "Together these used 8.2 vCPU-hours."]}}